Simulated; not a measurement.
{"formula": "GdMnSi", "space_group": "P4/nmm", "property": "orbital make-up of the electronic states", "method": {"name": "r²SCAN, with Löwdin's projections of the states", "program": "our DFT code", "known_error": "In our tests on 61 crystals, our DFT code and VASP agreed within 0.05 eV on a centre and 1 point on a share nine times in ten, but another choice of orbitals often changes a share by 10 to 60% of itself, and typically moves a centre by 0.1 eV, or by 0.3 for an early metal's d and 0.7 for a metal's p."}, "notes": ["Our DFT code projects the states on free atoms' orbitals, made orthogonal by Löwdin's method, and our own script averages over energy, so counts and shares are approximate.", "A shell's centre is the mean energy of the middle 80% of its filled states, over all its element's atoms, and its marks are the means around their 10% and 90% points. Its count includes its share of the bonds, so a formally empty shell has one too.", "r²SCAN puts Gd's filled 4f states about 3 eV too high, and its empty ones too low.", "Energies are from the Fermi level, and states are counted down to −12 eV, or −17 for Gd 5d and Si 3p. A shell may have gaps between its marks, so its centre is a mean and needn't be a level. Weight in a distant band can pull a mark far out, and the centre too.", "Densities of states are of both spins, and are converged to about 5%, except beside narrow peaks and in dips. Those at the Fermi level are averaged over about 0.1 eV, so beside a steep edge they take in its tail.", "The rest of the states lies in shells that aren't named, such as most elements' outer s, or in no orbital, as between the atoms. Most metals' empty p shells aren't projected on, so their neighbours' counts and shares take in part of that weight.", "The d shell of Gd is wide enough to take in part of the neighbours' states, so its weight in the filled states and at the Fermi level can be too high.", "These states are calculated without spin–orbit coupling, which would split Gd 4f.", "The remaining notes are on the crystal's structure and ground state.", "r²SCAN can give a metal moments that are too large, or that the real one lacks, and can choose the wrong order.", "r²SCAN's large moments on Mn made several metals' volumes over 5% too large in our tests."], "caution": "The crystal's structure or ground state is in some doubt; see the notes after the results.", "values": {"filled_shells": {"Gd 5d": {"electrons_per_atom": 2.3, "centre_eV": -2.25, "lower_mark_eV": -6.5, "upper_mark_eV": -0.5}, "Gd 4f": {"electrons_per_atom": 7.0, "centre_eV": -5.35, "lower_mark_eV": -5.4, "upper_mark_eV": -5.3}, "Mn 3d": {"electrons_per_atom": 5.6, "centre_eV": -3.28, "lower_mark_eV": -4.5, "upper_mark_eV": -1.3}, "Si 3p": {"electrons_per_atom": 3.3, "centre_eV": -2.8, "lower_mark_eV": -4.8, "upper_mark_eV": -1.1}}, "states_at_the_fermi_level_per_eV_per_atom": 0.37, "mean_states_per_eV_per_atom_in_ranges_from_the_fermi_level": {"−1.5 to 0 eV": 0.52, "−0.3 to 0 eV": 0.27, "0 to 0.3 eV": 0.45, "0 to 1.5 eV": 0.93}, "shares_at_the_fermi_level_percent": {"Mn 3d": 45, "Gd 5d": 34, "Si 3p": 7, "Gd 4f": 2, "the rest": 12}, "states_at_the_fermi_level_per_eV_per_atom_of_its_element": {"Gd 5d": 0.38, "Gd 4f": 0.023, "Mn 3d": 0.5, "Si 3p": 0.078}}, "structure": {"origin_choice": 2, "cell": {"a": 4.033, "c": 7.279}, "sites": [["Gd", "2c", 0.25, 0.25, 0.3427], ["Mn", "2a", 0.75, 0.25, 0], ["Si", "2c", 0.25, 0.25, 0.7867]], "relaxed_in": "r²SCAN", "starting_structure": "a calculated one from the Materials Project"}, "ground_state": {"method": "r²SCAN", "program": "our DFT code", "energy_above_hull_meV_per_atom": 0, "magnetic_order": "ferrimagnetic", "kind_of_order_is_decided_in_this_method": false}, "notes_on_the_results": {"notes": ["Within 1.5 eV of the Fermi level the density of states, per eV and atom and averaged over about 0.1 eV, is highest (2.09) at the upper end of that range. Within 1.5 eV of the Fermi level it is lowest (0.24) at −0.20 eV.", "The remaining notes are on the crystal's structure and ground state.", "Learned potentials relaxed some other structures of this formula and put them higher, and DFT didn't calculate them, so one may still be lower.", "The magnetic order is undecided, since the lowest states are too close to rank with confidence."]}, "run_times": {"this_property": ["Our DFT code, r²SCAN single point with density of states (6 atoms, 405 k-points, 2,304-point k-mesh for the density of states, spin-polarised): 37 s on 16 vCPUs (AMD EPYC)."]}}